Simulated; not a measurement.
{"formula": "WOI3", "space_group": "P4_2/mnm", "property": "altermagnetism and spin splitting", "method": {"name": "r²SCAN+U+rVV10 (U = 3 eV on W)", "program": "dft", "known_error": "Its classing of a given order agreed with a second analysis for all 137 antiferromagnets in our tests, and r²SCAN overstated the largest splitting by 40% in the one metal that we set against photoemission (Yang et al., arXiv:2405.12575)."}, "notes": ["These values belong to the calculated collinear order, which may well not be the real one, and another order would have others.", "The remaining notes are on the crystal's structure and ground state.", "The magnetic orders were compared without spin–orbit coupling, which is strong on W, and can change which is lowest.", "r²SCAN+U+rVV10 can choose the wrong magnetic order, or give one to a crystal that really has none.", "A U can give moments to a compound with one d electron that really has none, as it does the metal SrVO₃, and VO₂, whose ions really pair."], "caution": "The crystal's structure or ground state is in some doubt; see the notes after the results.", "values": {"is_altermagnet": true, "largest_spin_moment_within_a_sphere_μB": 0.48, "wave_type": "d", "mean_splitting_in_the_top_1_eV_of_filled_states_eV": 0.018, "mean_splitting_in_the_bottom_1_eV_of_empty_states_eV": 0.003, "largest_splitting_in_those_filled_states_eV": 0.176, "is_clearly_below_other_sorts_of_order": false, "best_other_order_less_best_altermagnet_meV_per_magnetic_atom": 0.9}, "structure": {"cell": {"a": 12.693, "c": 3.784}, "sites": [["W", "4f", 0.116, 0.116, 0], ["O", "4g", 0.3888, 0.6112, 0], ["I", "4g", 0.1075, 0.8925, 0], ["I", "8i", 0.1089, 0.3273, 0]], "relaxed_in": "r²SCAN+U+rVV10 (U = 3 eV on W)", "starting_structure": "a calculated one from the Materials Project"}, "ground_state": {"method": "r²SCAN+U+rVV10", "program": "dft", "energy_above_hull_meV_per_atom": 17, "magnetic_order": "antiferromagnetic"}, "notes_on_the_results": {"notes": ["In the calculated order, spins are parallel out to 5.63 Å, and opposed in all of the W–W pairs at 7.45 Å and in none at 7.57 Å. The real crystal's pattern can be another.", "It is an altermagnet, of d-wave type. No translation or inversion takes one spin's atoms to the other's, but a fourfold screw rotation does. So the two spins' bands are split, with a sign that changes across two surfaces through Γ. Of the orders that were searched, the best that isn't an altermagnet lies within 1 meV per W of it, which is too close to rank. That compares the best order of each sort on the structure and k-points of the search's rougher runs, and so leaves out what each gains by relaxing. The two oppose about the same shares of the near pairs of spins, so a list of orders by those shares may show them as one. An order that alternates from cell to cell is no altermagnet. For each of the 5 distinct ways to double the cell, the one that is most like this order was also run, with no atom moved from this order's own relaxed structure. The lowest of those, which alternates across the (100) planes, lies within 1 meV per W of it, which is too close to rank. The energy that is given for the best other order counts the lowest of the doubled cells too.", "The splittings leave out spin–orbit coupling, and are between each band and the same band of the other spin at its k-point. A mean splitting is over a mesh of 251 k-points that is skewed to keep off the planes where symmetry allows no splitting. The largest splitting found in the top 1 eV of the filled states is 0.18 eV, between −0.85 and −0.67 eV from the valence top, at a point near k = (0.39, 0.39, 0.02). Bands are paired in order of energy, which understates a splitting where they cross. Here k is in the reciprocal axes of the conventional cell. Spin–orbit coupling can quench or turn the moments of W, so the real order is unsure.", "The remaining notes are on the crystal's structure and ground state.", "Learned potentials relaxed some other structures of this formula and put them higher, and DFT didn't calculate them, so one may still be lower.", "A U works against bonds between atoms of Mo or W, and favours moments in their place. In this crystal, atoms of Mo or W have moments, and their polyhedra share edges or faces. Not all such neighbours really bond. But if these do, their moments, their couplings and the gap may be false, and a form with shorter bonds may be more stable. An oxide may also seem much more stable than it is: of 36 with such moments, the U lowered the energy above the hull in 28, and by over 100 meV per atom in 11.", "The gap in r²SCAN+U+rVV10 may be too narrow, but a U on Mo or W can also open a gap in a crystal that is really a metal."]}, "run_times": {"this_property": ["r²SCAN+U+rVV10 single point with band energies (20 atoms, 90 k-points, bands at 125 k-points, spin-polarised): 1.7 min on 16 vCPUs (AMD EPYC).", "r²SCAN+U+rVV10 single point, 6 runs (spin-polarised): from 19 s (20 atoms, 48 k-points) to 51 s (40 atoms, 24 k-points) on 16 vCPUs (AMD EPYC), summing to 3.8 min.", "Together these used 87 vCPU-minutes."]}}